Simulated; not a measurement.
{"formula": "GdOCl", "space_group": "P4/nmm", "property": "lattice thermal conductivity", "of": {"temperature_K": 300}, "method": {"name": "the phonons' Boltzmann equation with three-phonon, four-phonon and isotope scattering but none by spins, and wave-like tunnelling between branches, on forces from r²SCAN", "program": "The DFT code, phono3py 4.13 and FourPhonon 1.3, with our own scripts for the force constants", "known_error": "In our test of r²SCAN near 300 K on 44 crystals that are bonded in three dimensions, it lay typically 13% above single crystals' measured values and 50% above polycrystals', and one in ten was off by a factor of 2. None of those was a metal or a magnet, or held hydrogen."}, "notes": ["The crystal is taken as perfectly ordered, and any mixing of its elements on one kind of site, as in a solid solution, would usually lower the conductivity, and greatly if their masses differ widely.", "The conductivity is a mean over directions, for the perfect lattice as it is at 0 K, whether or not that survives to this temperature.", "The force constants were fitted to the forces in 54 randomly displaced supercells, with Born charges found by perturbation theory with PBEsol, on the crystal as relaxed in that.", "The forces are those of the antiferromagnetic state that was calculated, at 0 K. Heat that the spins carry is left out, and so is their scattering of phonons. That scattering would lower the lattice's part, above all where the spins are disordered. In our test at 300 K, MnF₂, MnO and MnTe, and NiO and Fe₂O₃ with a U, came out at 0.7 to 1.4 times their measured conductivities, but Cr₂O₃ at 3.4 times.", "The strongest bonds set the cubic forces' share, which says little of a loosely held atom.", "The carriers' medians are weighted by the heat that each mode carries, and that of the free path needn't be the product of the other two. These medians follow whichever modes still carry the heat, so more scattering can raise them.", "The carriers' speed along a direction is only its part that way, and the figures that name no direction are of the mean.", "Branches are counted from the lowest at each wavevector.", "The phonons' mesh has 2,025 wavevectors, and a listed mode's share of the heat is that of all its equivalent wavevectors together. The modes nearest Γ also stand for the longer waves that the mesh misses, so their shares, and those of the lowest frequencies, depend on the mesh.", "Tunnelling between branches is in the conductivity, and is left out of the shares of the heat and of the medians.", "The heat capacity and the diffusivity too are the vibrations' alone.", "Wavevectors q are in the reciprocal axes of the conventional cell.", "The remaining notes are on the crystal's structure and ground state.", "The gap in r²SCAN is typically 20 to 30% too narrow, by our tests.", "r²SCAN can choose the wrong magnetic order, or give one to a crystal that really has none."], "caution": "Some of these results are doubtful; see the notes after them.", "structure": {"origin_choice": 2, "cell": {"a": 3.935, "c": 6.759}, "sites": [["Gd", "2c", 0.25, 0.25, 0.1703], ["O", "2a", 0.75, 0.25, 0], ["Cl", "2c", 0.25, 0.25, 0.6303]], "relaxed_in": "r²SCAN", "starting_structure": "a calculated one from the Materials Project"}, "values": {"conductivity_W_per_m_K": 5.4, "conductivity_by_axis_W_per_m_K": {"a": 7.3, "b": 7.3, "c": 1.5}, "isotopically_pure_conductivity_W_per_m_K": 5.5, "conductivity_in_100_nm_grains_W_per_m_K": 4.4, "conductivity_by_axis_within_one_100_nm_grain_W_per_m_K": {"a": 6.0, "b": 6.0, "c": 1.2}, "frequency_below_which_heat_is_carried_in_100_nm_grains_cm-1": {"50%": 101, "90%": 415}, "percent_of_heat_by_the_lowest_three_branches_in_100_nm_grains": 51, "lattice_thermal_diffusivity_mm2_per_s": 2.6, "isochoric_heat_capacity_MJ_per_m3_K": 2.07, "heat_carriers": {"median_free_path_nm": 10, "median_speed_km_per_s": 2.5, "median_lifetime_ps": 4.7, "percent_of_heat_capacity_that_carries_half_the_heat": 5.8}, "heat_carriers_along_the_best_direction": {"median_speed_km_per_s": 2.2, "median_lifetime_ps": 4.6, "percent_of_heat_capacity_that_carries_half_the_heat": 3.6}, "heat_carriers_along_the_worst_direction": {"median_speed_km_per_s": 1.2, "median_lifetime_ps": 7.6, "percent_of_heat_capacity_that_carries_half_the_heat": 0.6}, "frequency_below_which_heat_is_carried_cm-1": {"50%": 82, "90%": 405}, "percent_of_heat_by_frequency_cm-1": {"0 to 50": 27, "50 to 100": 31, "100 to 150": 12, "150 to 200": 8, "200 to 250": 0, "250 to 300": 0, "300 to 350": 2, "350 to 400": 8, "400 to 450": 8, "over 450": 3}, "percent_of_heat_by_branch": {"1": 16, "2": 24, "3": 20, "4": 1, "5": 3, "6": 3, "7 to 18": 34}, "modes_that_carry_the_most_heat": [{"branch": 3, "at": "q = (1/15, 0, 0)", "equivalent_wavevectors": 4, "frequency_cm-1": 28, "speed_km_per_s": 4.8, "lifetime_ps": 56, "percent_of_heat": 3.6}, {"branch": 2, "at": "q = (1/15, 1/15, 0)", "equivalent_wavevectors": 4, "frequency_cm-1": 23, "speed_km_per_s": 2.9, "lifetime_ps": 120, "percent_of_heat": 2.5}, {"branch": 3, "at": "q = (1/15, 0, 1/9)", "equivalent_wavevectors": 8, "frequency_cm-1": 34, "speed_km_per_s": 4.3, "lifetime_ps": 16, "percent_of_heat": 1.4}, {"branch": 2, "at": "q = (1/15, 0, 0)", "equivalent_wavevectors": 4, "frequency_cm-1": 18, "speed_km_per_s": 3.1, "lifetime_ps": 52, "percent_of_heat": 1.4}, {"branch": 2, "at": "q = (1/15, 1/15, 1/9)", "equivalent_wavevectors": 8, "frequency_cm-1": 26, "speed_km_per_s": 2.7, "lifetime_ps": 36, "percent_of_heat": 1.1}, {"branch": 3, "at": "q = (0, 0, 1/9)", "equivalent_wavevectors": 2, "frequency_cm-1": 19, "speed_km_per_s": 3.4, "lifetime_ps": 68, "percent_of_heat": 1.0}, {"branch": 2, "at": "q = (2/15, 1/15, 1/9)", "equivalent_wavevectors": 16, "frequency_cm-1": 39, "speed_km_per_s": 2.8, "lifetime_ps": 18, "percent_of_heat": 1.0}, {"branch": 3, "at": "q = (2/15, 1/15, 1/9)", "equivalent_wavevectors": 16, "frequency_cm-1": 63, "speed_km_per_s": 4.1, "lifetime_ps": 8.5, "percent_of_heat": 1.0}], "heat_capacity_weighted_anharmonic_linewidth_percent_of_frequency": 2.3, "cubic_forces_at_classical_thermal_displacements_percent_of_harmonic": 13, "four_phonon_percent_of_heat_carrying_phonons_scattering": 9, "tunnelling_percent_of_conductivity": 3}, "ground_state": {"method": "r²SCAN", "program": "dft", "energy_above_hull_meV_per_atom": 0, "magnetic_order": "antiferromagnetic"}, "notes_on_the_results": {"notes": ["The conductivity would be 11% higher without four-phonon scattering, and 2% lower in the relaxation-time approximation.", "Our own correction for the longest sound waves, which phono3py's mesh samples poorly, gives 6% of the conductivity.", "The grains' walls are taken to scatter every phonon. The conductivity in grains includes 0.15 W/(m K) of tunnelling, which was calculated again with the walls' scattering added to the modes' widths. The values by axis within one grain include tunnelling.", "By the fitted force constants, the lowest optical mode at Γ is 103 cm⁻¹, moving the atoms mostly perpendicular to c, with 82% of its kinetic energy on Cl and 17% on Gd; and the lowest mode of the waves that double the cell, at Z, is 38 cm⁻¹, moving the atoms mostly perpendicular to c, with 91% of its kinetic energy on Gd. Under 40 cm⁻¹ the fit can be off by tens of cm⁻¹, and can hide a weak instability. A mode can be low because its atoms are heavy, so these shares needn't show which atom is held most loosely.", "A separate calculation of its harmonic spectrum, by frozen waves, found no imaginary mode at its own wavevectors."]}, "run_times": {"this_property": ["Drawing of randomly displaced supercells: 1 s on 4 vCPUs (Intel Xeon).", "r²SCAN single point, 58 runs (spin-polarised): from 12 s (36 atoms, 6 k-points) to 51 s (60 atoms, 2×2×2 k-mesh) on 16 vCPUs (AMD EPYC), summing to 20 min.", "PBEsol single point, 2 runs (12 atoms, spin-polarised): 9 s (50 k-points) and 14 s (196 k-points) on 4 vCPUs (AMD EPYC).", "PBEsol relaxation (12 atoms, 50 k-points, spin-polarised, 7 steps): 17 s on 4 vCPUs (AMD EPYC).", "PBEsol single point with band energies, 2 runs (12 atoms, 196 k-points, spin-polarised): 14 s (bands at 10 k-points) and 24 s (bands at 40 k-points) on 4 vCPUs (AMD EPYC).", "PBEsol DFPT permittivity and Born charges with their ground state (12 atoms, 50 k-points, further k-points of its own for the field's response, spin-polarised): 16 s on 16 vCPUs (AMD EPYC).", "phono3py and FourPhonon, phonon Boltzmann transport with three-phonon scattering and randomly sampled four-phonon processes, after a fit of force constants to given forces (6 atoms, 2,025 three-phonon q-points): 3.2 min on 16 vCPUs (AMD EPYC).", "Together these used 6.2 vCPU-hours."]}}